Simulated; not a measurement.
{"formula": "Sr5Ca3MnFe7O24", "space_group": "Cm", "property": "electric field gradients and quadrupole couplings", "method": {"name": "r²SCAN+U (U = 1.7 eV on Mn and 2.5 eV on Fe)", "program": "dft", "known_error": "In our tests on 74 crystals, none a known magnet or with a U, 83 quadrupole couplings lay typically 10% from the measured ones, but small ones can be far off, and in four salts with nearly degenerate d orbitals Fe's Mössbauer splittings were mostly 1.6 to 3 times too large."}, "notes": ["The gradients are for atoms at rest. Vzz is the tensor's principal value of largest size. A coupling is the size of eQVzz/h, for the isotope's tabulated quadrupole moment Q (Stone, IAEA, INDC(NDS)-0833, 2021). A site's number counts its element's sites in the structure's order.", "The gradients are those of the magnetic state, whose order, uneven filling of the orbitals or slight distortion can give a site a gradient or an asymmetry that the structure's symmetry forbids. Where it makes a site's atoms differ, the largest is given. An NQR line leaves out the hyperfine field of that order, which would split it.", "The remaining notes are on the crystal's structure and ground state.", "r²SCAN+U can choose the wrong magnetic order, or give one to a crystal that really has none."], "caution": "Some of these results are doubtful; see the notes after them.", "values": {"sites": {"Sr1": {"Vzz_1e21_V_per_m2": 1.64, "asymmetry": 0.9, "isotope": "87Sr", "quadrupole_coupling_size_MHz": 12.1, "highest_NQR_line_MHz": 1.87}, "Sr2": {"Vzz_1e21_V_per_m2": -2.06, "asymmetry": 0.43, "isotope": "87Sr", "quadrupole_coupling_size_MHz": 15.2, "highest_NQR_line_MHz": 2.49}, "Sr3": {"Vzz_1e21_V_per_m2": 1.54, "asymmetry": 0.96, "isotope": "87Sr", "quadrupole_coupling_size_MHz": 11.4, "highest_NQR_line_MHz": 1.74}, "Sr4": {"Vzz_1e21_V_per_m2": -1.32, "asymmetry": 0.72, "isotope": "87Sr", "quadrupole_coupling_size_MHz": 9.76, "highest_NQR_line_MHz": 1.56}, "Ca1": {"Vzz_1e21_V_per_m2": -0.92, "asymmetry": 0.24, "isotope": "43Ca", "quadrupole_coupling_size_MHz": 0.906, "highest_NQR_line_MHz": 0.193}, "Ca2": {"Vzz_1e21_V_per_m2": -0.98, "asymmetry": 0.16, "isotope": "43Ca", "quadrupole_coupling_size_MHz": 0.964, "highest_NQR_line_MHz": 0.206}, "Mn": {"Vzz_1e21_V_per_m2": -0.28, "asymmetry": 0.64, "Vzz_axis": "at 28° to its shortest bond (to O)", "isotope": "55Mn", "quadrupole_coupling_size_MHz": 2.23, "highest_NQR_line_MHz": 0.626}, "Fe1": {"Vzz_1e21_V_per_m2": -1.65, "asymmetry": 0.2}, "Fe2": {"Vzz_1e21_V_per_m2": null}, "Fe3": {"Vzz_1e21_V_per_m2": 0.07, "asymmetry": 0.5}, "Fe4": {"Vzz_1e21_V_per_m2": -1.34, "asymmetry": 0.22}, "Fe5": {"Vzz_1e21_V_per_m2": null}, "O1": {"Vzz_1e21_V_per_m2": 11.0, "asymmetry": 0.01, "isotope": "17O", "quadrupole_coupling_size_MHz": 6.83, "highest_NQR_line_MHz": 2.05}, "O2": {"Vzz_1e21_V_per_m2": 11.3, "asymmetry": 0.06, "isotope": "17O", "quadrupole_coupling_size_MHz": 6.98, "highest_NQR_line_MHz": 2.09}, "O3": {"Vzz_1e21_V_per_m2": 12.8, "asymmetry": 0.01, "isotope": "17O", "quadrupole_coupling_size_MHz": 7.93, "highest_NQR_line_MHz": 2.38}, "O4": {"Vzz_1e21_V_per_m2": 12.6, "asymmetry": 0.0, "isotope": "17O", "quadrupole_coupling_size_MHz": 7.77, "highest_NQR_line_MHz": 2.33}, "O5": {"Vzz_1e21_V_per_m2": 13.2, "asymmetry": 0.01, "isotope": "17O", "quadrupole_coupling_size_MHz": 8.16, "highest_NQR_line_MHz": 2.45}, "O6": {"Vzz_1e21_V_per_m2": 12.7, "asymmetry": 0.06, "isotope": "17O", "quadrupole_coupling_size_MHz": 7.87, "highest_NQR_line_MHz": 2.36}, "O7": {"Vzz_1e21_V_per_m2": 13.0, "asymmetry": 0.02, "isotope": "17O", "quadrupole_coupling_size_MHz": 8.07, "highest_NQR_line_MHz": 2.42}, "O8": {"Vzz_1e21_V_per_m2": 11.4, "asymmetry": 0.04, "isotope": "17O", "quadrupole_coupling_size_MHz": 7.06, "highest_NQR_line_MHz": 2.12}, "O9": {"Vzz_1e21_V_per_m2": 12.4, "asymmetry": 0.09, "isotope": "17O", "quadrupole_coupling_size_MHz": 7.66, "highest_NQR_line_MHz": 2.29}, "O10": {"Vzz_1e21_V_per_m2": 11.1, "asymmetry": 0.08, "isotope": "17O", "quadrupole_coupling_size_MHz": 6.86, "highest_NQR_line_MHz": 2.06}, "O11": {"Vzz_1e21_V_per_m2": 12.5, "asymmetry": 0.08, "isotope": "17O", "quadrupole_coupling_size_MHz": 7.77, "highest_NQR_line_MHz": 2.33}, "O12": {"Vzz_1e21_V_per_m2": 12.5, "asymmetry": 0.02, "isotope": "17O", "quadrupole_coupling_size_MHz": 7.71, "highest_NQR_line_MHz": 2.31}, "O13": {"Vzz_1e21_V_per_m2": 12.9, "asymmetry": 0.06, "isotope": "17O", "quadrupole_coupling_size_MHz": 8.0, "highest_NQR_line_MHz": 2.4}, "O14": {"Vzz_1e21_V_per_m2": 12.5, "asymmetry": 0.03, "isotope": "17O", "quadrupole_coupling_size_MHz": 7.76, "highest_NQR_line_MHz": 2.33}}}, "structure": {"cell": {"a": 10.855, "b": 10.783, "c": 7.614, "beta": 89.99}, "sites": [["Sr", "2a", 0.0009, 0, 0.0008], ["Sr", "2a", 0.0001, 0, 0.4994], ["Sr", "2a", 0.5, 0, 0], ["Sr", "4b", 0.2483, 0.2501, 0.0005], ["Ca", "2a", 0.4975, 0, 0.4983], ["Ca", "4b", 0.25, 0.2478, 0.4986], ["Mn", "2a", 0.2502, 0, 0.2529], ["Fe", "2a", 0.2502, 0, 0.7472], ["Fe", "2a", 0.7477, 0, 0.2527], ["Fe", "2a", 0.7482, 0, 0.7469], ["Fe", "4b", 0.4996, 0.2492, 0.2526], ["Fe", "4b", 0.4999, 0.2491, 0.7468], ["O", "2a", 0.2684, 0, 0.001], ["O", "2a", 0.2299, 0, 0.499], ["O", "2a", 0.7235, 0, 0.4984], ["O", "2a", 0.7671, 0, 0.0015], ["O", "4b", 0.1231, 0.3751, 0.7673], ["O", "4b", 0.1234, 0.1264, 0.7667], ["O", "4b", 0.1242, 0.3767, 0.2332], ["O", "4b", 0.1252, 0.1249, 0.2338], ["O", "4b", 0.3702, 0.3733, 0.2748], ["O", "4b", 0.3743, 0.1242, 0.2809], ["O", "4b", 0.372, 0.3716, 0.7241], ["O", "4b", 0.3764, 0.1258, 0.7194], ["O", "4b", 0.5264, 0.2485, 0.5025], ["O", "4b", 0.4813, 0.2489, 0.9969]], "relaxed_in": "r²SCAN+U (U = 1.7 eV on Mn and 2.5 eV on Fe)", "starting_structure": "a calculated one from the Materials Project"}, "ground_state": {"method": "r²SCAN+U", "program": "dft", "energy_above_hull_meV_per_atom": 19, "magnetic_order": "ferromagnetic"}, "notes_on_the_results": {"notes": ["In 10²¹ V/m², Vzz comes out as +0.2 (asymmetry 0.09) at Fe2 and +0.58 (asymmetry 0.13) at Fe5. That isn't given as a value, since it changes much with the k-points.", "At Mn, a coarser mesh of k-points changes the gradient by 6%.", "By Löwdin's projections, Mn's d orbitals hold 4.99 electrons, and dxy + dx²−y² − (dxz + dyz)/2 − dz² is +0.01, with z along the axis of Vzz. These counts move charge from anions to cations, so they compare only between sites with like neighbours, and to about 0.03 electron. A positive imbalance makes Vzz more positive, but uneven p orbitals, which aren't counted, often outweigh it.", "At Sr1, Sr2, Sr3, Sr4, Ca1, Ca2, Fe1, Fe3, Fe4, O1, O2, O3, O4, O5, O6, O7, O8, O9, O10, O11, O12, O13 and O14, a coarser mesh of k-points may change the gradient by up to a quarter, or by 0.04 × 10²¹ V/m² where it is small.", "Where the asymmetry is near 1, Vzz's sign and axis say little.", "The remaining notes are on the crystal's structure and ground state.", "The electrons with a U may settle in several states, and this is the lowest that a search found in this cell.", "The crystal comes out as a metal with its U, which suits insulators: a U favours moments, and an order of charges or orbitals that would open a gap can be missed."]}, "run_times": {"this_property": ["r²SCAN+U single point with electric field gradients, 2 runs (40 atoms, spin-polarised): 3.1 min (128 k-points) and 5.6 min (240 k-points) on 16 vCPUs (AMD EPYC).", "r²SCAN+U single point (40 atoms, 200 k-points, spin-polarised): 8.1 min on 16 vCPUs (AMD EPYC).", "Together these used 4.5 vCPU-hours."]}}